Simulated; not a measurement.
{"formula": "Ba3Lu4O9", "space_group": "R32", "property": "point defect", "of": {"defect": "La on Ba's site", "site_is_one_of": [["Ba", "3a", 0, 0, 0], ["Ba", "6c", 0, 0, 0.4183]]}, "method": {"name": "HSE06 supercell at one k-point, with the atoms held where r²SCAN left them after a search in PBEsol, and corrected for its size", "program": "VASP 6.6.1, with our DFT code for the band gap and the permittivities, and pydefect 0.10.1 for the correction", "known_error": "Twenty donors' levels were 0.13 eV from measured ones on average, but the eight deeper than 0.1 eV were 0.3 off and the worst 1.2."}, "notes": ["Charges from +1 to −1 were calculated, in a supercell of 64 atoms whose images lie 10.8 Å apart. There, at one mean-value k-point, away from Γ, VASP relaxed nine defect structures with PBEsol, and then, with r²SCAN, the best at each charge that the defect held. A relaxation stops, often at its first step in the second functional, once it is predicted to gain under 4 meV more in the first or 8 meV in the second, and that gain is counted. One that runs out of steps may have up to 50 meV left. The size correction (after Kumagai and Oba) uses a static permittivity of 21 to 58 by axis.", "The remaining notes are on the crystal's structure and ground state.", "The gap in r²SCAN is typically 20 to 30% too narrow, by our tests."], "caution": "Some of these results are doubtful; see the notes after them.", "structure": {"cell": {"a": 5.999, "c": 24.889}, "sites": [["Ba", "3a", 0, 0, 0], ["Ba", "6c", 0, 0, 0.4183], ["Lu", "6c", 0, 0, 0.157], ["Lu", "6c", 0, 0, 0.2819], ["O", "9d", 0.5498, 0, 0], ["O", "18f", 0.0121, 0.4611, 0.4436]], "relaxed_in": "r²SCAN", "starting_structure": "a calculated one from the Open Quantum Materials Database"}, "values": {"stable_charges": null, "transition_levels": null}, "ground_state": {"method": "r²SCAN", "program": "our DFT code", "energy_above_hull_meV_per_atom": 8, "magnetic_order": "none"}, "notes_on_the_results": {"notes": ["The perfect crystal gains by a distortion that a defect or a carrier set off in another calculation, so it is probably unstable at 0 K, and these numbers are for the undistorted form.", "VASP then ran HSE06 on three of the defect's structures and on the perfect cell, with the atoms held. Those are the states that were stable in r²SCAN or might become so, and the hybrid hasn't tested any other charge. The valence-band top is the perfect cell's highest level, moved by r²SCAN's step from its k-point to the true top, and the gap of 4.7 eV is HSE06's by our DFT code.", "Its levels in HSE06 aren't settled, since not every run finished soundly.", "Counting from the valence-band top, the study from r²SCAN's energies, in the same gap, has (+1/0) at 4.19 eV.", "These further numbers aren't settled. By HSE06's own states, at +1 and 0, (+1/0) lies 0.48 eV below the conduction-band bottom.", "The remaining notes are on the crystal's structure and ground state.", "The crystal lies 8 meV per atom above another structure of this formula, one from the Materials Project in space group R3."]}, "run_times": {"this_property": ["Our DFT code, r²SCAN single point (16 atoms, 49 k-points): 8 s on 4 vCPUs (AMD EPYC).", "Our DFT code, HSE06 single point with band energies (16 atoms, 25 k-points, bands at 4 k-points): 2.3 min on 16 vCPUs (Intel Xeon).", "Our DFT code, r²SCAN single point with band energies (16 atoms, 108 k-points, bands at 4 k-points): 12 s on 4 vCPUs (AMD EPYC).", "Our DFT code, r²SCAN DFPT Γ-point phonons, permittivity and Born charges with their ground state (16 atoms, 49 k-points, further k-points of its own for the field's response): 56 s on 16 vCPUs (AMD EPYC).", "pydefect, finite-size charge corrections, 12 runs: 2 to 4 s each on 4 vCPUs, summing to 31 s.", "Its runs, timed or not, include those on the perfect crystal, and the semilocal search for the defect's structures."]}}